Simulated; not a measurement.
{"property": "capture of carriers at a defect's level", "host": "α-quartz SiO₂", "formula": "SiO2", "space_group": "P3_221", "defect": "Ge on a site of Si next to an interstitial Cu", "symbol": "Ge_Si–Cu_i", "level": "(+2/+1)", "series": ["Capture at the levels of Ge_Si–Cu_i in α-quartz SiO₂", "Capture at the (+2/+1) level of Ge_Si in α-quartz SiO₂, alone and with a neighbouring defect", "Capture at the (+2/+1) level of Cu_i in α-quartz SiO₂, alone and with a neighbouring defect"], "method": "Every value is calculated by DFT, and not measured, in our plane-wave PAW DFT code. Each is under its method's name: the screened hybrid HSE06; DD-r²SCAN, which is r²SCAN with a share of 1/ε∞ = 0.417 of unscreened exact exchange; the middle-range hybrid HISS; or plain r²SCAN, whose gap is too narrow. The cell has 144 sites, on r²SCAN's lattice, with one mean-value k-point and smooth cutoffs centred on 510 eV (HSE06 and HISS) and 540 eV (DD-r²SCAN and r²SCAN). Each charge's start came from a search of many sites, shapes and spins in r²SCAN and HSE06, on an earlier build. HSE06 relaxed those starts. To find two states that a downhill path joins, one charge's structure is then given the other charge and relaxed. Each method relaxed both states at those spins, and followed each along the line through the minima, with closed shells kept unpolarised. Lower electronic states were searched for at both minima's structures, and not at the other points. The points take a looser SCF tolerance than the default, which moved a test's energy by under 0.2 meV. Where the carrier leaves its orbital on the defect, the difference of the two curves is extended as a straight line. Levels have Kumagai and Oba's correction (Phys. Rev. B 89, 195205), and count from that method's own band edges. The ions beyond the cell are added, as a second vibration that a point charge displaces, to the relaxation energies, Huang–Rhys factors, light, barriers and cross-sections. Cross-sections follow Alkauskas, Yan and Van de Walle (Phys. Rev. B 90, 075202), on each method's anharmonic curves. All take HSE06's electron–phonon coupling with the bands within 26 meV of the edge, uncorrected for the cell's charge, and a point charge's Sommerfeld factor at HSE06's harmonic mean mass. That analysis is by our own code. There is no spin–orbit coupling, dispersion term, vibrational entropy or narrowing of the gap by vibrations.", "lab_check": {"result": "This kind missed most of the marks that were set before it was compared with measurements. Only its levels passed. The figures are HSE06's, mostly for Si, Ge and GaN, and no gate oxide or silicon nitride was checked.", "levels": "Passed in HSE06 and DD-r²SCAN, and missed in the other two. 55 of 57 were found, and missed by 0.13 eV on average (10% of the gap), and by up to 0.67. DD-r²SCAN's missed by 0.13, HISS's by 0.18 and r²SCAN's by 0.28. Differences within a host missed by 0.14 eV, which is 90% of their mean size, though those over 0.2 eV had the right sign in 93% of pairs. The only three in oxides (Ga₂O₃ and ZnO) were all about 0.4 eV too shallow (34 to 71% of their depth). HSE06's gaps of GaN and AlN are 8% too narrow, and the other hybrids' 5 to 16% too wide. Oxides' gaps may be further off.", "relaxation_energies": "Missed. 20 were too large by 0.17 eV on average (53% of the measured mean), as an offset and not a factor, and the other hybrids' were larger still. In GaN about 0.07 eV of that comes from how the measured ones are defined. Changes within a host were good to 28%, and those over 0.1 eV had the right sign in 96% of pairs. Ten phonon energies were 37% too low, largely as they leave out the ions beyond the cell.", "light": "Missed. All 16 energies were too low, by 0.45 eV on average (17%; DD-r²SCAN's missed by 12% and HISS's by 11%) and by up to 1.3 in ZnO, though changes over 0.2 eV within a host all had the right sign. Ten widths in GaN were within 11% on average, but their order was unreliable.", "cross_sections": "Missed badly. 30 of 44 got a value. The 16 that release under three times their relaxation energy were off by a median factor of 10, and by up to 10⁵. The other 14 were off by a median factor of about 6,000, and by up to 10¹⁰ or more, nearly all too low, as were all 7 at attractive centres.", "barriers": "Missed. The cross-sections' own had a value for only 11, which missed by 0.02 eV on average, or as much as their size. Of the 16 classical barriers on the curves, 8 were under 0.1 eV, and the rest were 0.12 to 2.3 eV. So a high barrier or a small cross-section here doesn't show that the real capture is slow."}, "known_error": "A random sample, of 69 levels of 25 defects, was repeated in HSE06 in a cell about twice as large, at one k-point. In gaps over 2 eV the levels moved by 0.3% of the gap on average, the relaxation energies by 1.5% of their mean and the barriers by 5% of theirs. In narrower gaps those were 1.3%, 7% and 27%, the last mostly in a few cases. Cross-sections typically moved under twofold, but at worst by over 10⁵ (in Ge). By the later, fuller set of those repeats, about one in nine distances between the minima, and one in seven Huang–Rhys factors, moved by 10% or more. Searching 26 crossings in all coordinates changed their barriers by about 20% of their mean, and lowered 5 by over 0.1 eV. In a small cell, VASP's HSE06 repeated 172 sums of the two relaxation energies to 0.3% of their mean in the wider gaps, and to 0.5% in the narrower. In one more it ended in another electronic state, and was 55% higher. A barrier that rests on an extended curve is rough. Searching 61 defects again, with three times the random moves, found a lower state at 7 of their 183 stable charges (4%).", "definitions": "Q is the mass-weighted distance along the straight line from the higher charge's minimum (x = 0) to the lower's (x = 1). A charge's relaxation energy is its energy at the other's structure above its own minimum. Its phonon energy is from the cell's curvature along Q about that minimum, and its Huang–Rhys factor counts the phonons in its relaxation. A barrier on the curves is the least classical energy at which the two states meet, with the carrier at its band's edge. Tunnelling or a crossing off the line can make a real activation energy far lower, and a repulsive centre's field adds to it. Marcus's is (released − λ)²/4λ, for the mean relaxation energy λ, where the two are within twofold. A capture is inverted if it releases more than the final charge's relaxation energy. Light's energies are vertical ones, between the level and that band's edge. They're given where they lie in the gap and both charges keep the carrier on the defect, and don't show that it glows. A width is at half height, for a Gaussian. It takes one vibration along the line for all those in the cell, and so is narrower than they would give wherever soft and stiff ones both take part. A cross-section is for direct capture by many phonons alone, into one final structure, and is the coefficient over √(3kT/m), with the density-of-states mass. It leaves out capture through excited or hydrogen-like states, other vibrations, Auger capture and light, so a real one can be far larger. The carrier is taken to be in its band, though many oxides trap holes by themselves. A host's atom between the sites, with an empty site beside it, has sometimes just swung aside by about 1 Å, with its bonds whole. A small v is a vacancy.", "notes_with_values_in_HSE06_unless_they_name_another_method": ["Some of these results are doubtful; see the notes after them."], "band_gap_eV": {"HSE06": 7.82, "DD-r²SCAN": 10.58, "HISS": 8.97, "r²SCAN": 6.61}, "level_above_valence_band_eV": {"HSE06": 1.54, "DD-r²SCAN": 3.55, "HISS": 2.07, "r²SCAN": 0.7}, "distance_between_the_minima_u½Å": {"HSE06": 3.98, "DD-r²SCAN": 8.22, "HISS": 8.48, "r²SCAN": 4.0}, "longest_move_of_an_atom_Å": {"HSE06": 0.44, "DD-r²SCAN": 0.88, "HISS": 0.92, "r²SCAN": 0.46}, "part_of_each_relaxation_energy_from_ions_beyond_the_cell_eV": 0.33, "states": [{"charge": 2, "net_spin_μB": 1, "structure_in_HSE06": "One Ge lies on a 4-fold site of Si, with 4 O at 1.68 to 1.81 Å. One Cu lies between the sites, with 4 O at 1.88 to 2.24 Å. Those two atoms are 2.84 Å apart.", "relaxation_is_a_rough_one_from_an_extended_curve_in": "r²SCAN", "relaxation_energy_eV": {"HSE06": 1.26, "DD-r²SCAN": 1.48, "HISS": 1.46, "r²SCAN": 1.12}, "phonon_energy_meV": {"HSE06": 26, "DD-r²SCAN": 18, "HISS": 18, "r²SCAN": 25}, "Huang_Rhys_factor": {"HSE06": 38.0, "DD-r²SCAN": 66.0, "HISS": 64.0, "r²SCAN": 34.0}}, {"charge": 1, "net_spin_μB": 0, "structure_in_HSE06": "One Ge lies on a 4-fold site of Si, with 4 O at 1.70 to 1.78 Å. One Cu lies between the sites, with 4 O at 1.93 to 2.49 Å. Those two atoms are 2.83 Å apart.", "relaxation_energy_eV": {"HSE06": 1.3, "DD-r²SCAN": 1.41, "HISS": 1.4, "r²SCAN": 1.22}, "phonon_energy_meV": {"HSE06": 22, "DD-r²SCAN": 11, "HISS": 11, "r²SCAN": 21}, "Huang_Rhys_factor": {"HSE06": 47.0, "DD-r²SCAN": 97.0, "HISS": 100.0, "r²SCAN": 45.0}}], "electron_capture": {"reaction": "Ge_Si–Cu_i(+2) + e⁻ → Ge_Si–Cu_i(+1)", "centre": "attractive", "energy_released_eV": {"HSE06": 6.28, "DD-r²SCAN": 7.03, "HISS": 6.9, "r²SCAN": 5.91}, "barrier_rests_on_an_extended_curve_in": "DD-r²SCAN and HISS", "barrier_on_the_curves_eV": {"HSE06": "over 2.5", "DD-r²SCAN": "over 2.5", "HISS": "over 2.5", "r²SCAN": "over 2.5"}, "Marcus's_barrier_eV": {"HSE06": "over 2.5", "DD-r²SCAN": "over 2.5", "HISS": "over 2.5", "r²SCAN": "over 2.5"}, "emitted_light_eV": {"HSE06": 4.98, "DD-r²SCAN": 5.62, "HISS": 5.5, "r²SCAN": 4.68}, "its_width_at_0_K_eV": {"HSE06": 0.59, "DD-r²SCAN": 0.53, "HISS": 0.53, "r²SCAN": 0.58}, "absorbed_light_that_frees_the_carrier_eV": {"HSE06": 7.54, "DD-r²SCAN": 8.5, "HISS": 8.36}, "doubts_on_the_cross_section": "In HSE06 the capture releases over three times its relaxation energy, where one vibration gives far too little, and other routes usually take over. An attractive centre often captures much faster through its hydrogen-like states.", "direct_multiphonon_cross_section_at_300_K_cm²": {"HSE06": "under 1e-24", "r²SCAN": "under 1e-24"}, "in_HSE06": {"coupling_eV_per_u½Å": 0.021, "coupling_taken_at": "Ge_Si–Cu_i(+1)", "Sommerfeld_factor_at_300_K": 51.0}}, "hole_capture": {"reaction": "Ge_Si–Cu_i(+1) + h⁺ → Ge_Si–Cu_i(+2)", "centre": "repulsive", "energy_released_eV": {"HSE06": 1.54, "DD-r²SCAN": 3.55, "HISS": 2.07, "r²SCAN": 0.7}, "barrier_rests_on_an_extended_curve_in": "DD-r²SCAN, HISS and r²SCAN", "barrier_on_the_curves_eV": {"HSE06": 0.02, "r²SCAN": 0.05}, "Marcus's_barrier_eV": {"HSE06": 0.01, "DD-r²SCAN": 0.77, "HISS": 0.07, "r²SCAN": 0.05}, "emitted_light_eV": {"HSE06": 0.28, "DD-r²SCAN": 2.08, "HISS": 0.61}, "its_width_at_0_K_eV": {"DD-r²SCAN": 0.51}, "absorbed_light_that_frees_the_carrier_eV": {"HSE06": 2.84, "DD-r²SCAN": 4.96, "HISS": 3.47, "r²SCAN": 1.92}, "doubts_on_the_cross_section": "The coupling along the line is very weak, as it is where symmetry forbids it, so other vibrations, or a band just past the edge, may carry the capture. A point charge overstates the repulsion of so heavy or weakly screened a carrier.", "direct_multiphonon_cross_section_at_300_K_cm²": {"HSE06": "under 1e-24", "r²SCAN": "under 1e-24"}, "in_HSE06": {"coupling_eV_per_u½Å": 0.0016, "coupling_taken_at": "Ge_Si–Cu_i(+2)", "Sommerfeld_factor_at_300_K": 4.2e-10}}, "agreement_between_methods": {"the_level_lies": {"in the gap's lower half": "HSE06, DD-r²SCAN, HISS and r²SCAN"}, "the_lower_barrier_on_the_curves_is": {"the hole's": "HSE06, DD-r²SCAN, HISS and r²SCAN"}, "the_electron's_capture_is": {"inverted": "HSE06, DD-r²SCAN, HISS and r²SCAN"}, "the_hole's_capture_is": {"inverted": "HSE06, DD-r²SCAN and HISS", "not inverted": "r²SCAN"}, "range_of_λ_among_the_hybrids_as_percent_of_its_mean": 12}, "atoms_in_HSE06": {"orbital_that_takes_the_carrier": "By Löwdin's projections at x = 0.5 and one k-point, which can make like atoms differ, it has 76% on Cu1 (mostly d), and 0% on the half of the atoms that is furthest from the defect.", "bonds_and_near_distances_that_change_most_Å_from_+2_to_+1": ["O6–Cu1 2.239 → 2.688", "O3–Cu1 2.166 → 2.483", "O7–Cu1 2.471 → 2.649", "O4–Cu1 1.882 → 1.929", "Si1–O3 1.676 → 1.633", "O6–Si2 1.670 → 1.628"], "columns": "atom | place at x = 0, in Å from the defect's middle | move to x = 1, in Å | moments at x = 0 and 1, in μB | Bader charges likewise", "nearest_atoms": ["Ge1 | 0.58 1.22 -0.44 | -0.01 0.02 -0.03 | 0.00 0.00 | 2.62 2.64", "Cu1 | -0.58 -1.22 0.44 | 0.00 -0.02 -0.14 | 0.78 0.00 | 1.34 0.73", "O1 | 0.02 2.61 -1.20 | -0.04 0.09 0.09 | 0.00 0.00 | -1.45 -1.47", "O2 | 2.12 1.45 0.22 | -0.02 0.01 0.03 | 0.00 0.00 | -1.46 -1.48", "O3 | 0.42 -0.34 -1.27 | 0.11 0.27 -0.33 | 0.04 0.00 | -1.45 -1.50", "O4 | -0.56 0.62 0.83 | 0.00 0.01 -0.06 | 0.06 0.00 | -1.44 -1.48", "O5 | -0.60 -3.10 0.18 | -0.02 -0.06 0.06 | 0.05 0.00 | -1.58 -1.63", "O6 | 0.42 -2.15 2.21 | 0.09 -0.23 0.26 | 0.03 0.00 | -1.63 -1.68", "O7 | -2.38 -0.61 2.02 | -0.10 0.04 0.00 | 0.01 0.00 | -1.66 -1.68", "Si1 | 1.45 -1.32 -2.17 | 0.05 0.09 -0.07 | 0.00 0.00 | 3.34 3.34", "Si2 | 1.43 -1.16 3.09 | 0.00 -0.07 0.05 | 0.00 0.00 | 3.35 3.35", "O8 | 2.27 -0.52 -3.27 | 0.17 -0.10 -0.11 | 0.00 0.00 | -1.67 -1.67"]}, "curves_in_HSE06": {"columns": "x | Q in u½Å | the cell's energy in eV above its own minimum, of Ge_Si–Cu_i(+2) | of Ge_Si–Cu_i(+1). Brackets mark a point that the curve leaves out, as one charge's electrons are changing their state there or before it, and a dash one that wasn't obtained.", "points": ["-1.13 | -4.48 | 2.657 | 5.784", "-0.88 | -3.52 | 1.447 | 4.194", "-0.62 | -2.49 | 0.642 | 2.907", "-0.36 | -1.42 | 0.185 | 1.901", "0.00 | 0.00 | 0.000 | 0.968", "0.25 | 1.00 | 0.073 | 0.525", "0.50 | 1.99 | 0.268 | 0.227", "0.75 | 2.99 | 0.558 | 0.056", "1.00 | 3.98 | 0.929 | 0.000", "1.39 | 5.55 | 1.666 | 0.140", "1.81 | 7.22 | (2.631) | 0.617", "2.21 | 8.78 | (3.702) | 1.426", "2.59 | 10.32 | – | 2.626"]}, "host_crystal": {"primitive_cell_Å": ["4.9192 0.0000 0.0000", "-2.4596 4.2602 0.0000", "0.0000 0.0000 5.4160"], "supercell_matrix": [[-2, 1, 0], [-2, -3, 0], [2, 1, 2]], "nearest_image_Å": 13, "means_over_directions_in_r²SCAN": {"optical_permittivity": 2.4, "static_permittivity": 4.5, "mean_longitudinal_optical_phonon_meV": 124}, "masses_of_one_band_and_valley_in_HSE06": {"electron": {"density_of_states": 0.49, "harmonic_mean": 0.49}, "hole": {"density_of_states": 4.2, "harmonic_mean": 3.0}}}, "notes_on_the_results": {"notes_with_values_in_HSE06_unless_they_name_another_method": ["In DD-r²SCAN and HISS an atom ended over 0.25 Å from its start, so the values are for another structure than HSE06's.", "In DD-r²SCAN and HISS an atom moves by over 0.6 Å, so one straight vibration describes the change only roughly.", "A level that involves a strongly relaxed state can depend on the cell. "]}, "run_times": ["HSE06 relaxation and search for lower electronic states in our DFT code, 3 runs (145 atoms): 19 to 24 s each on one H100.", "HSE06 in our DFT code: both charges' relaxations, the points of both curves, and the searches for lower electronic states (145 atoms): 136 s on one H100.", "HSE06 relaxation of the perfect supercell, and band edges in the primitive cell, in our DFT code (144 atoms): 15 s on one H200.", "HSE06 electron–phonon couplings with the band edges in our DFT code (145 atoms): 130 s on one H100.", "DD-r²SCAN in our DFT code: both charges' relaxations, the points of both curves, and the searches for lower electronic states (145 atoms): 249 s on one H100.", "DD-r²SCAN relaxation of the perfect supercell, and band edges in the primitive cell, in our DFT code (144 atoms): 14 s on one H200.", "HISS in our DFT code: both charges' relaxations, the points of both curves, and the searches for lower electronic states (145 atoms): 219 s on one H100.", "HISS relaxation of the perfect supercell, and band edges in the primitive cell, in our DFT code (144 atoms): 24 s on one H200.", "r²SCAN in our DFT code: both charges' relaxations, the points of both curves, and the searches for lower electronic states (145 atoms): 573 s on 32 vCPUs (AMD EPYC 9755).", "r²SCAN relaxation of the perfect supercell, and band edges in the primitive cell, in our DFT code (144 atoms): 10 s on 32 vCPUs (AMD EPYC)."]}